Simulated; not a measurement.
{"formula": "K2CuH2F8", "space_group": "P2_1/c", "property": "electric field gradients and quadrupole couplings", "method": {"name": "r²SCAN", "program": "dft", "known_error": "In our tests on 74 crystals, none a known magnet or with a U, 83 quadrupole couplings lay typically 10% from the measured ones, but small ones can be far off, and in four salts with nearly degenerate d orbitals Fe's Mössbauer splittings were mostly 1.6 to 3 times too large."}, "notes": ["The gradients are for atoms at rest. Vzz is the tensor's principal value of largest size. A coupling is the size of eQVzz/h, for the isotope's tabulated quadrupole moment Q (Stone, IAEA, INDC(NDS)-0833, 2021). A site's number counts its element's sites in the structure's order.", "The gradients are those of the magnetic state, whose order, uneven filling of the orbitals or slight distortion can give a site a gradient or an asymmetry that the structure's symmetry forbids. Where it makes a site's atoms differ, the largest is given. An NQR line leaves out the hyperfine field of that order, which would split it.", "Our tests had no ²H.", "The remaining notes are on the crystal's structure and ground state.", "r²SCAN can choose the wrong magnetic order, or give one to a crystal that really has none."], "caution": "The crystal's structure or ground state is in some doubt; see the notes after the results.", "structure": {"cell": {"a": 5.184, "b": 8.037, "c": 8.315, "beta": 92.65}, "sites": [["K", "4e", 0.4226, 0.1845, 0.7112], ["Cu", "2a", 0, 0, 0], ["H", "4e", 0.1374, 0.6706, 0.0536], ["F", "4e", 0.0932, 0.2291, 0.9608], ["F", "4e", 0.1647, 0.0079, 0.1921], ["F", "4e", 0.2855, 0.5668, 0.4123], ["F", "4e", 0.3007, 0.6098, 0.0613]], "relaxed_in": "r²SCAN", "starting_structure": "a guess, made by putting other elements into another crystal's structure, and relaxing or resizing it with learned potentials"}, "values": {"sites": {"K": {"Vzz_1e21_V_per_m2": 0.66, "asymmetry": 0.55, "isotope": "39K", "quadrupole_coupling_size_MHz": 0.962, "highest_NQR_line_MHz": 0.505}, "Cu": {"Vzz_1e21_V_per_m2": -9.56, "asymmetry": 0.07, "Vzz_axis": "towards a neighbouring F", "isotope": "63Cu", "quadrupole_coupling_size_MHz": 50.9, "highest_NQR_line_MHz": 25.5}, "H": {"Vzz_1e21_V_per_m2": 2.63, "asymmetry": 0.02, "isotope": "2H", "quadrupole_coupling_size_MHz": 0.182, "highest_NQR_line_MHz": 0.137}, "F1": {"Vzz_1e21_V_per_m2": 13.4, "asymmetry": 0.46}, "F2": {"Vzz_1e21_V_per_m2": 25.1, "asymmetry": 0.05}, "F3": {"Vzz_1e21_V_per_m2": 25.9, "asymmetry": 0.07}, "F4": {"Vzz_1e21_V_per_m2": 18.9, "asymmetry": 0.03}}}, "ground_state": {"method": "r²SCAN", "program": "dft", "energy_above_hull_meV_per_atom": 0, "magnetic_order": "ferromagnetic", "kind_of_order_is_decided_in_this_method": false}, "notes_on_the_results": {"notes": ["Among the atoms of Cu, Vzz lies along 2 different directions.", "By Löwdin's projections, Cu's d orbitals hold 8.70 electrons, and dxy + dx²−y² − (dxz + dyz)/2 − dz² is −0.30, with z along the axis of Vzz. These counts move charge from anions to cations, so they compare only between sites with like neighbours, and to about 0.03 electron. A positive imbalance makes Vzz more positive, but uneven p orbitals, which aren't counted, often outweigh it.", "The remaining notes are on the crystal's structure and ground state.", "The magnetic order is undecided, since the lowest states are too close to rank with confidence.", "Without a U, the gap in r²SCAN of a compound with moments on an open d shell can be several times too narrow."]}, "run_times": {"this_property": ["r²SCAN single point with electric field gradients (26 atoms, 112 k-points, spin-polarised): 22 s on 16 vCPUs (AMD EPYC).", "r²SCAN single point (26 atoms, 112 k-points, spin-polarised): 32 s on 16 vCPUs (AMD EPYC).", "Together these used 14 vCPU-minutes."]}}